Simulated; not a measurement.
{"material": "amorphous Si₀.₇Ga₀.₃O₁.₈₅ on GaN", "family": "amorphous insulators on GaN and silicon carbide", "design": {"channel": "GaN", "host": "Si", "guest": "Ga", "share": 0.3, "nitrogen": 0}, "what": "one periodic stack of amorphous Si₀.₇Ga₀.₃O₁.₈₅ and GaN(0001), with two interfaces", "formula": "Ga132H18N120O83Si28", "method": "Quenched from the melt with the learned potential PET-MAD, and partly relaxed in r²SCAN with the channel's inner planes held. The barriers use this stack's line-up, HSE06 edges for the channel, and dielectric-dependent PBE0 edges for the vibrating glass. The channel is two mirrored halves, whose backs are capped with hydrogen and face each other across a gap.", "check_against_measurements": {"summary": "Barriers for holes were compared with 18 photoemission values from three groups, mostly of simple oxides on GaN. A change of insulator within one group's values was 0.63 eV off, against 1.03 eV for predicting no change, but among the metal oxides alone it was hardly better than predicting no change. Barriers for electrons failed the same check (1.6 eV off, no better than no change), and oxynitrides, the interface's own dipole and the other properties are unchecked.", "properties": {"barrier for holes": {"bar": "missed, with an error in a change of 0.63 eV, where 0.5 was allowed and predicting no change gives 1.03", "least_change_taken_as_resolved": "0.65 eV"}}, "failed": {"barrier for electrons": "an error in a change of 1.63 eV, against a bar of 0.50 and 1.60 for predicting no change"}}, "known_limit": "Against 12 measured cases on GaN and SiC, ten of this method's conduction edges were within about 0.8 eV, as often high as low. MgO's was about 3 eV too low, and that of an oxide of Al and Ti 1.5 eV too high. So a change in the barrier for electrons between insulators was no better than predicting none.", "caveats": ["By our own rule, a cell is partly crystallised if its cations' strongest Bragg peak is over half a perfect crystal's. Glassy ones have 0.15 to 0.4 of it, and some lie between.", "The hybrid's gaps of these glasses can miss those of real films by about 2 eV either way. Silica's is 9.9 eV against a measured 8.9 (Afanas'ev and Stesmans, 2000), and MgO's barriers on GaN are 2.3 eV for holes and 0.1 for electrons, against a measured 1.2 and 2.8 (Supardan and colleagues, 2019)."], "against_photoemission": "This very pair wasn't compared. In the check's SiO₂ on GaN, the barrier for holes is within 0.1 eV of the median of 2 series of measurements (whose values span 1.2 eV). This design may miss by another amount.", "quench_ps": 13.8, "partly_crystallised": false, "strongest_bragg_peak_of_the_cations": 0.243, "barriers_ev": {"electrons": 2.393, "holes": 2.507}, "r2scan_gap_at_one_k_point_ev": 1.193, "largest_force_left_ev_angstrom": 0.105, "structure_from_learned_potential": {"lattice_angstrom": [[9.567, 5.524, 0.0], [-9.567, 5.524, 0.0], [0.0, 0.0, 48.154]], "sites_fractional": [["Ga", 0.0046, 0.4995, 0.5841], ["Ga", 0.169, 0.8332, 0.5803], ["Ga", 0.9989, 0.9977, 0.5815], ["Ga", 0.1639, 0.3274, 0.5849], ["Ga", 0.3325, 0.6645, 0.5841], ["Ga", 0.3386, 0.1616, 0.5854], ["Ga", 0.4998, 0.5008, 0.5835], ["Ga", 0.6647, 0.832, 0.5824], ["Ga", 0.4987, 0.9959, 0.5833], ["Ga", 0.6663, 0.3327, 0.5767], ["Ga", 0.835, 0.6722, 0.5831], ["Ga", 0.8336, 0.1659, 0.5825], ["N", 0.1674, 0.6638, 0.5693], ["N", 0.337, 0.0006, 0.5683], ["N", 0.1713, 0.163, 0.5707], ["N", 0.3286, 0.4938, 0.5701], ["N", 0.4979, 0.8317, 0.5689], ["N", 0.4997, 0.3339, 0.5698], ["N", 0.6675, 0.6651, 0.5688], ["N", 0.8322, 0.9977, 0.5688], ["N", 0.6676, 0.1664, 0.5692], ["N", 0.8359, 0.5019, 0.571], ["N", 0.0014, 0.8344, 0.5683], ["N", 0.0009, 0.333, 0.5695], ["Ga", 0.1676, 0.666, 0.529], ["Ga", 0.3343, 0.0009, 0.5288], ["Ga", 0.1679, 0.1666, 0.5297], ["Ga", 0.332, 0.499, 0.5297], ["Ga", 0.4992, 0.8328, 0.5291], ["Ga", 0.4979, 0.3335, 0.5287], ["Ga", 0.6666, 0.6665, 0.529], ["Ga", 0.8328, 0.9991, 0.5287], ["Ga", 0.6666, 0.1648, 0.5283], ["Ga", 0.8358, 0.5022, 0.5289], ["Ga", 0.0003, 0.8339, 0.5283], ["Ga", 0.0009, 0.3336, 0.5294], ["N", 0.0, 0.5, 0.5154], ["N", 0.1667, 0.8333, 0.5154], ["N", 0.0, 0.0, 0.5154], ["N", 0.1667, 0.3333, 0.5154], ["N", 0.3333, 0.6667, 0.5154], ["N", 0.3333, 0.1667, 0.5154], ["N", 0.5, 0.5, 0.5154], ["N", 0.6667, 0.8333, 0.5154], ["N", 0.5, 0.0, 0.5154], ["N", 0.6667, 0.3333, 0.5154], ["N", 0.8333, 0.6667, 0.5154], ["N", 0.8333, 0.1667, 0.5154], ["Ga", 0.0, 0.5, 0.4748], ["Ga", 0.1667, 0.8333, 0.4748], ["Ga", 0.0, 0.0, 0.4748], ["Ga", 0.1667, 0.3333, 0.4748], ["Ga", 0.3333, 0.6667, 0.4748], ["Ga", 0.3333, 0.1667, 0.4748], ["Ga", 0.5, 0.5, 0.4748], ["Ga", 0.6667, 0.8333, 0.4748], ["Ga", 0.5, 0.0, 0.4748], ["Ga", 0.6667, 0.3333, 0.4748], ["Ga", 0.8333, 0.6667, 0.4748], ["Ga", 0.8333, 0.1667, 0.4748], ["N", 0.1667, 0.6667, 0.4615], ["N", 0.3333, 1.0, 0.4615], ["N", 0.1667, 0.1667, 0.4615], ["N", 0.3333, 0.5, 0.4615], ["N", 0.5, 0.8333, 0.4615], ["N", 0.5, 0.3333, 0.4615], ["N", 0.6667, 0.6667, 0.4615], ["N", 0.8333, 1.0, 0.4615], ["N", 0.6667, 0.1667, 0.4615], ["N", 0.8333, 0.5, 0.4615], ["N", 0.0, 0.8333, 0.4615], ["N", 1.0, 0.3333, 0.4615], ["Ga", 0.1667, 0.6667, 0.4209], ["Ga", 0.3333, 1.0, 0.4209], ["Ga", 0.1667, 0.1667, 0.4209], ["Ga", 0.3333, 0.5, 0.4209], ["Ga", 0.5, 0.8333, 0.4209], ["Ga", 0.5, 0.3333, 0.4209], ["Ga", 0.6667, 0.6667, 0.4209], ["Ga", 0.8333, 1.0, 0.4209], ["Ga", 0.6667, 0.1667, 0.4209], ["Ga", 0.8333, 0.5, 0.4209], ["Ga", 0.0, 0.8333, 0.4209], ["Ga", 1.0, 0.3333, 0.4209], ["N", 0.0, 0.5, 0.4076], ["N", 0.1667, 0.8333, 0.4076], ["N", 0.0, 0.0, 0.4076], ["N", 0.1667, 0.3333, 0.4076], ["N", 0.3333, 0.6667, 0.4076], ["N", 0.3333, 0.1667, 0.4076], ["N", 0.5, 0.5, 0.4076], ["N", 0.6667, 0.8333, 0.4076], ["N", 0.5, 0.0, 0.4076], ["N", 0.6667, 0.3333, 0.4076], ["N", 0.8333, 0.6667, 0.4076], ["N", 0.8333, 0.1667, 0.4076], ["Ga", 0.0, 0.5, 0.3669], ["Ga", 0.1667, 0.8333, 0.3669], ["Ga", 0.0, 0.0, 0.3669], ["Ga", 0.1667, 0.3333, 0.3669], ["Ga", 0.3333, 0.6667, 0.3669], ["Ga", 0.3333, 0.1667, 0.3669], ["Ga", 0.5, 0.5, 0.3669], ["Ga", 0.6667, 0.8333, 0.3669], ["Ga", 0.5, 0.0, 0.3669], ["Ga", 0.6667, 0.3333, 0.3669], ["Ga", 0.8333, 0.6667, 0.3669], ["Ga", 0.8333, 0.1667, 0.3669], ["N", 0.1667, 0.6667, 0.3536], ["N", 0.3333, 1.0, 0.3536], ["N", 0.1667, 0.1667, 0.3536], ["N", 0.3333, 0.5, 0.3536], ["N", 0.5, 0.8333, 0.3536], ["N", 0.5, 0.3333, 0.3536], ["N", 0.6667, 0.6667, 0.3536], ["N", 0.8333, 1.0, 0.3536], ["N", 0.6667, 0.1667, 0.3536], ["N", 0.8333, 0.5, 0.3536], ["N", 0.0, 0.8333, 0.3536], ["N", 1.0, 0.3333, 0.3536], ["H", 0.3333, 1.0, 0.3325], ["H", 0.1667, 0.1667, 0.3325], ["H", 0.3333, 0.5, 0.3325], ["H", 0.5, 0.8333, 0.3325], ["H", 0.6667, 0.6667, 0.3325], ["H", 0.6667, 0.1667, 0.3325], ["H", 0.8333, 0.5, 0.3325], ["H", 0.0, 0.8333, 0.3325], ["H", 1.0, 0.3333, 0.3325], ["Ga", 0.0014, 0.4992, 0.9981], ["Ga", 0.1685, 0.8356, 0.0004], ["Ga", 0.0111, 0.0092, 0.9994], ["Ga", 0.1725, 0.3361, 0.0027], ["Ga", 0.3374, 0.6704, 0.0007], ["Ga", 0.3411, 0.1667, 0.0015], ["Ga", 0.4998, 0.5023, 0.0057], ["Ga", 0.6675, 0.8378, 0.0027], ["Ga", 0.4991, 0.0011, 0.0025], ["Ga", 0.6737, 0.3346, 0.9963], ["Ga", 0.8352, 0.6677, 0.9958], ["Ga", 0.8363, 0.1705, 0.0019], ["N", 0.1668, 0.6656, 0.0121], ["N", 0.3339, 0.9976, 0.016], ["N", 0.1746, 0.1674, 0.0144], ["N", 0.3366, 0.5056, 0.0152], ["N", 0.5015, 0.8365, 0.0154], ["N", 0.5091, 0.3391, 0.0123], ["N", 0.6687, 0.6699, 0.0126], ["N", 0.8409, 0.0036, 0.0129], ["N", 0.6672, 0.1676, 0.0132], ["N", 0.8358, 0.5028, 0.0118], ["N", 0.9995, 0.8364, 0.0117], ["N", 0.0042, 0.3349, 0.0141], ["Ga", 0.166, 0.6662, 0.0532], ["Ga", 0.333, 0.9989, 0.0551], ["Ga", 0.1673, 0.1656, 0.0544], ["Ga", 0.3332, 0.5012, 0.0553], ["Ga", 0.4996, 0.8337, 0.0549], ["Ga", 0.502, 0.3328, 0.054], ["Ga", 0.6691, 0.668, 0.0541], ["Ga", 0.8354, 0.0012, 0.054], ["Ga", 0.6664, 0.1672, 0.0539], ["Ga", 0.8337, 0.5006, 0.0525], ["Ga", 0.9996, 0.8334, 0.0529], ["Ga", 0.0005, 0.3345, 0.0542], ["N", 0.0, 0.5, 0.0672], ["N", 0.1667, 0.8333, 0.0672], ["N", 0.0, 0.0, 0.0672], ["N", 0.1667, 0.3333, 0.0672], ["N", 0.3333, 0.6667, 0.0672], ["N", 0.3333, 0.1667, 0.0672], ["N", 0.5, 0.5, 0.0672], ["N", 0.6667, 0.8333, 0.0672], ["N", 0.5, 0.0, 0.0672], ["N", 0.6667, 0.3333, 0.0672], ["N", 0.8333, 0.6667, 0.0672], ["N", 0.8333, 0.1667, 0.0672], ["Ga", 0.0, 0.5, 0.1079], ["Ga", 0.1667, 0.8333, 0.1079], ["Ga", 0.0, 0.0, 0.1079], ["Ga", 0.1667, 0.3333, 0.1079], ["Ga", 0.3333, 0.6667, 0.1079], ["Ga", 0.3333, 0.1667, 0.1079], ["Ga", 0.5, 0.5, 0.1079], ["Ga", 0.6667, 0.8333, 0.1079], ["Ga", 0.5, 0.0, 0.1079], ["Ga", 0.6667, 0.3333, 0.1079], ["Ga", 0.8333, 0.6667, 0.1079], ["Ga", 0.8333, 0.1667, 0.1079], ["N", 0.1667, 0.6667, 0.1212], ["N", 0.3333, 1.0, 0.1212], ["N", 0.1667, 0.1667, 0.1212], ["N", 0.3333, 0.5, 0.1212], ["N", 0.5, 0.8333, 0.1212], ["N", 0.5, 0.3333, 0.1212], ["N", 0.6667, 0.6667, 0.1212], ["N", 0.8333, 1.0, 0.1212], ["N", 0.6667, 0.1667, 0.1212], ["N", 0.8333, 0.5, 0.1212], ["N", 0.0, 0.8333, 0.1212], ["N", 1.0, 0.3333, 0.1212], ["Ga", 0.1667, 0.6667, 0.1618], ["Ga", 0.3333, 1.0, 0.1618], ["Ga", 0.1667, 0.1667, 0.1618], ["Ga", 0.3333, 0.5, 0.1618], ["Ga", 0.5, 0.8333, 0.1618], ["Ga", 0.5, 0.3333, 0.1618], ["Ga", 0.6667, 0.6667, 0.1618], ["Ga", 0.8333, 1.0, 0.1618], ["Ga", 0.6667, 0.1667, 0.1618], ["Ga", 0.8333, 0.5, 0.1618], ["Ga", 0.0, 0.8333, 0.1618], ["Ga", 1.0, 0.3333, 0.1618], ["N", 0.0, 0.5, 0.1751], ["N", 0.1667, 0.8333, 0.1751], ["N", 0.0, 0.0, 0.1751], ["N", 0.1667, 0.3333, 0.1751], ["N", 0.3333, 0.6667, 0.1751], ["N", 0.3333, 0.1667, 0.1751], ["N", 0.5, 0.5, 0.1751], ["N", 0.6667, 0.8333, 0.1751], ["N", 0.5, 0.0, 0.1751], ["N", 0.6667, 0.3333, 0.1751], ["N", 0.8333, 0.6667, 0.1751], ["N", 0.8333, 0.1667, 0.1751], ["Ga", 0.0, 0.5, 0.2157], ["Ga", 0.1667, 0.8333, 0.2157], ["Ga", 0.0, 0.0, 0.2157], ["Ga", 0.1667, 0.3333, 0.2157], ["Ga", 0.3333, 0.6667, 0.2157], ["Ga", 0.3333, 0.1667, 0.2157], ["Ga", 0.5, 0.5, 0.2157], ["Ga", 0.6667, 0.8333, 0.2157], ["Ga", 0.5, 0.0, 0.2157], ["Ga", 0.6667, 0.3333, 0.2157], ["Ga", 0.8333, 0.6667, 0.2157], ["Ga", 0.8333, 0.1667, 0.2157], ["N", 0.1667, 0.6667, 0.229], ["N", 0.3333, 1.0, 0.229], ["N", 0.1667, 0.1667, 0.229], ["N", 0.3333, 0.5, 0.229], ["N", 0.5, 0.8333, 0.229], ["N", 0.5, 0.3333, 0.229], ["N", 0.6667, 0.6667, 0.229], ["N", 0.8333, 1.0, 0.229], ["N", 0.6667, 0.1667, 0.229], ["N", 0.8333, 0.5, 0.229], ["N", 0.0, 0.8333, 0.229], ["N", 1.0, 0.3333, 0.229], ["H", 0.3333, 1.0, 0.2502], ["H", 0.1667, 0.1667, 0.2502], ["H", 0.3333, 0.5, 0.2502], ["H", 0.5, 0.8333, 0.2502], ["H", 0.6667, 0.6667, 0.2502], ["H", 0.6667, 0.1667, 0.2502], ["H", 0.8333, 0.5, 0.2502], ["H", 0.0, 0.8333, 0.2502], ["H", 1.0, 0.3333, 0.2502], ["Si", 0.8145, 0.4517, 0.6955], ["O", 0.1383, 0.6975, 0.6628], ["O", 0.3405, 0.6701, 0.7727], ["O", 0.3292, 0.0772, 0.7655], ["Si", 0.1777, 0.8485, 0.6496], ["O", 0.0604, 0.4129, 0.872], ["O", 0.1517, 0.3272, 0.7073], ["O", 0.6622, 0.8934, 0.966], ["O", 0.3901, 0.6901, 0.9644], ["O", 0.2164, 0.5969, 0.8311], ["O", 0.1843, 0.8461, 0.6169], ["Ga", 0.4905, 0.1852, 0.696], ["O", 0.9016, 0.5876, 0.7146], ["O", 0.8288, 0.6829, 0.9594], ["Si", 0.5034, 0.8341, 0.9509], ["O", 0.8107, 0.761, 0.779], ["Ga", 0.6784, 0.8326, 0.7875], ["O", 0.6453, 0.3971, 0.7025], ["Si", 0.5, 0.664, 0.6307], ["O", 0.8449, 0.1548, 0.6196], ["O", 0.3553, 0.6571, 0.6217], ["O", 0.2197, 0.2387, 0.7536], ["O", 0.2689, 0.2109, 0.8039], ["Ga", 0.2707, 0.2624, 0.7179], ["O", 0.8923, 0.535, 0.7678], ["Ga", 0.59, 0.347, 0.8882], ["O", 0.873, 0.4847, 0.6647], ["O", 0.9628, 0.9922, 0.6223], ["O", 0.6701, 0.8952, 0.753], ["O", 0.3342, 0.0144, 0.9188], ["Si", 0.5832, 0.4978, 0.7176], ["O", 0.675, 0.6482, 0.7039], ["Ga", 0.7457, 0.5561, 0.7756], ["O", 0.8385, 0.7181, 0.8942], ["Si", 0.4339, 0.0253, 0.7549], ["Si", 0.7559, 0.3728, 0.8289], ["O", 0.8477, 0.117, 0.7215], ["O", 0.0626, 0.9971, 0.779], ["O", 0.5122, 0.6703, 0.6653], ["Si", 0.0372, 0.0658, 0.8704], ["O", 0.4102, 0.2163, 0.8828], ["O", 0.869, 0.7135, 0.6198], ["O", 0.5177, 0.0159, 0.6204], ["Si", 0.9166, 0.842, 0.6405], ["O", 0.5219, 0.028, 0.7818], ["O", 0.1238, 0.2694, 0.6213], ["Si", 0.6418, 0.8093, 0.9077], ["O", 0.845, 0.1794, 0.9623], ["O", 0.6531, 0.4375, 0.919], ["O", 0.5232, 0.8507, 0.9179], ["Si", 0.9919, 0.631, 0.743], ["O", 0.9923, 0.4585, 0.9611], ["Ga", 0.3509, 0.6181, 0.807], ["O", 0.6865, 0.2111, 0.8196], ["O", 0.8404, 0.3252, 0.707], ["Si", 0.0757, 0.4469, 0.8381], ["O", 0.1272, 0.0293, 0.8924], ["Si", 0.3411, 0.9989, 0.9517], ["Si", 0.9534, 0.8692, 0.7599], ["Ga", 0.8389, 0.0211, 0.9475], ["O", 0.5404, 0.6691, 0.8055], ["O", 0.2699, 0.2073, 0.9288], ["O", 0.7167, 0.3172, 0.9604], ["O", 0.2348, 0.3437, 0.968], ["Si", 0.2213, 0.1298, 0.7746], ["O", 0.1967, 0.8743, 0.9636], ["Si", 0.2868, 0.1176, 0.9038], ["O", 0.6535, 0.788, 0.8749], ["O", 0.0244, 0.0814, 0.9599], ["O", 0.6361, 0.804, 0.6194], ["O", 0.0221, 0.5004, 0.6215], ["Si", 0.856, 0.3265, 0.9477], ["O", 0.6059, 0.4948, 0.7506], ["Si", 0.2981, 0.7053, 0.7431], ["O", 0.3841, 0.4385, 0.8329], ["Si", 0.1572, 0.2341, 0.9437], ["O", 0.3213, 0.1415, 0.7065], ["O", 0.0943, 0.2992, 0.922], ["O", 0.3513, 0.8715, 0.7416], ["O", 0.1281, 0.6167, 0.7402], ["O", 0.0914, 0.4545, 0.6738], ["Ga", 0.9725, 0.259, 0.6925], ["O", 0.4226, 0.4371, 0.709], ["Ga", 0.7466, 0.1965, 0.7356], ["O", 0.9582, 0.1388, 0.6662], ["O", 0.3919, 0.1685, 0.6215], ["Ga", 0.7418, 0.6239, 0.9257], ["O", 0.5651, 0.1857, 0.6635], ["O", 0.7851, 0.2099, 0.7715], ["O", 0.1659, 0.1806, 0.8519], ["Si", 0.6798, 0.1058, 0.795], ["O", 0.6786, 0.8806, 0.6996], ["Si", 0.9951, 0.2938, 0.8962], ["O", 0.6062, 0.6767, 0.9268], ["O", 0.9568, 0.148, 0.8813], ["Ga", 0.2567, 0.5088, 0.6952], ["Si", 0.4509, 0.0851, 0.6399], ["O", 0.0343, 0.7905, 0.7499], ["O", 0.6827, 0.4539, 0.8089], ["Si", 0.6618, 0.7509, 0.6814], ["Si", 0.9749, 0.1499, 0.6331], ["O", 0.7946, 0.945, 0.915], ["O", 0.7969, 0.8112, 0.6624], ["O", 0.7101, 0.9865, 0.8073], ["O", 0.9211, 0.9213, 0.8565], ["O", 0.7362, 0.6603, 0.8423], ["Si", 0.234, 0.2921, 0.8274], ["O", 0.0531, 0.8782, 0.6588], ["O", 0.5523, 0.1304, 0.7305], ["O", 0.8711, 0.3031, 0.9143], ["O", 0.9016, 0.9181, 0.7331], ["O", 0.401, 0.1459, 0.9678], ["Si", 0.7917, 0.7709, 0.8674], ["Si", 0.0342, 0.5381, 0.6534], ["O", 0.3535, 0.6568, 0.7166], ["O", 0.3283, 0.9683, 0.6608], ["O", 0.1165, 0.34, 0.8215], ["O", 0.5019, 0.524, 0.6209], ["Si", 0.7738, 0.9474, 0.7268], ["Ga", 0.5753, 0.5401, 0.8263], ["O", 0.928, 0.4385, 0.8286], ["O", 0.701, 0.3804, 0.859], ["O", 0.4676, 0.959, 0.9617]]}, "structure_after_r2scan": {"lattice_angstrom": [[9.567, 5.524, 0.0], [-9.567, 5.524, 0.0], [0.0, 0.0, 48.154]], "sites_fractional": [["Ga", 0.002, 0.4985, 0.584], ["Ga", 0.167, 0.8318, 0.5803], ["Ga", 0.9967, 0.9968, 0.5814], ["Ga", 0.1616, 0.3262, 0.5847], ["Ga", 0.331, 0.6635, 0.5836], ["Ga", 0.3357, 0.16, 0.5852], ["Ga", 0.498, 0.4998, 0.5831], ["Ga", 0.6622, 0.8303, 0.5821], ["Ga", 0.4968, 0.9952, 0.5831], ["Ga", 0.6656, 0.3325, 0.5769], ["Ga", 0.8329, 0.6715, 0.583], ["Ga", 0.8317, 0.1652, 0.582], ["N", 0.1654, 0.6624, 0.5693], ["N", 0.3344, 0.999, 0.5684], ["N", 0.169, 0.162, 0.5707], ["N", 0.3268, 0.4925, 0.5698], ["N", 0.4962, 0.8313, 0.5687], ["N", 0.4978, 0.332, 0.57], ["N", 0.6658, 0.6641, 0.5686], ["N", 0.8304, 0.9968, 0.5687], ["N", 0.6655, 0.1655, 0.5691], ["N", 0.8344, 0.502, 0.5708], ["N", 0.9998, 0.8338, 0.5684], ["N", 0.9991, 0.3326, 0.5693], ["Ga", 0.1673, 0.6658, 0.529], ["Ga", 0.334, 0.0006, 0.5288], ["Ga", 0.1676, 0.1665, 0.5297], ["Ga", 0.3316, 0.4988, 0.5296], ["Ga", 0.499, 0.8328, 0.5289], ["Ga", 0.4977, 0.3333, 0.5288], ["Ga", 0.6665, 0.6665, 0.5289], ["Ga", 0.8326, 0.999, 0.5287], ["Ga", 0.6664, 0.1648, 0.5283], ["Ga", 0.8355, 0.5022, 0.5289], ["Ga", 0.0001, 0.8339, 0.5284], ["Ga", 0.0009, 0.3338, 0.5293], ["N", 0.0, 0.5, 0.5154], ["N", 0.1667, 0.8333, 0.5154], ["N", 0.0, 0.0, 0.5154], ["N", 0.1667, 0.3333, 0.5154], ["N", 0.3333, 0.6667, 0.5154], ["N", 0.3333, 0.1667, 0.5154], ["N", 0.5, 0.5, 0.5154], ["N", 0.6667, 0.8333, 0.5154], ["N", 0.5, 0.0, 0.5154], ["N", 0.6667, 0.3333, 0.5154], ["N", 0.8333, 0.6667, 0.5154], ["N", 0.8333, 0.1667, 0.5154], ["Ga", 0.0, 0.5, 0.4748], ["Ga", 0.1667, 0.8333, 0.4748], ["Ga", 0.0, 0.0, 0.4748], ["Ga", 0.1667, 0.3333, 0.4748], ["Ga", 0.3333, 0.6667, 0.4748], ["Ga", 0.3333, 0.1667, 0.4748], ["Ga", 0.5, 0.5, 0.4748], ["Ga", 0.6667, 0.8333, 0.4748], ["Ga", 0.5, 0.0, 0.4748], ["Ga", 0.6667, 0.3333, 0.4748], ["Ga", 0.8333, 0.6667, 0.4748], ["Ga", 0.8333, 0.1667, 0.4748], ["N", 0.1667, 0.6667, 0.4615], ["N", 0.3333, 1.0, 0.4615], ["N", 0.1667, 0.1667, 0.4615], ["N", 0.3333, 0.5, 0.4615], ["N", 0.5, 0.8333, 0.4615], ["N", 0.5, 0.3333, 0.4615], ["N", 0.6667, 0.6667, 0.4615], ["N", 0.8333, 1.0, 0.4615], ["N", 0.6667, 0.1667, 0.4615], ["N", 0.8333, 0.5, 0.4615], ["N", 0.0, 0.8333, 0.4615], ["N", 1.0, 0.3333, 0.4615], ["Ga", 0.1667, 0.6667, 0.4209], ["Ga", 0.3333, 1.0, 0.4209], ["Ga", 0.1667, 0.1667, 0.4209], ["Ga", 0.3333, 0.5, 0.4209], ["Ga", 0.5, 0.8333, 0.4209], ["Ga", 0.5, 0.3333, 0.4209], ["Ga", 0.6667, 0.6667, 0.4209], ["Ga", 0.8333, 1.0, 0.4209], ["Ga", 0.6667, 0.1667, 0.4209], ["Ga", 0.8333, 0.5, 0.4209], ["Ga", 0.0, 0.8333, 0.4209], ["Ga", 1.0, 0.3333, 0.4209], ["N", 0.0, 0.5, 0.4076], ["N", 0.1667, 0.8333, 0.4076], ["N", 0.0, 0.0, 0.4076], ["N", 0.1667, 0.3333, 0.4076], ["N", 0.3333, 0.6667, 0.4076], ["N", 0.3333, 0.1667, 0.4076], ["N", 0.5, 0.5, 0.4076], ["N", 0.6667, 0.8333, 0.4076], ["N", 0.5, 0.0, 0.4076], ["N", 0.6667, 0.3333, 0.4076], ["N", 0.8333, 0.6667, 0.4076], ["N", 0.8333, 0.1667, 0.4076], ["Ga", 0.0, 0.5, 0.3669], ["Ga", 0.1667, 0.8333, 0.3669], ["Ga", 0.0, 0.0, 0.3669], ["Ga", 0.1667, 0.3333, 0.3669], ["Ga", 0.3333, 0.6667, 0.3669], ["Ga", 0.3333, 0.1667, 0.3669], ["Ga", 0.5, 0.5, 0.3669], ["Ga", 0.6667, 0.8333, 0.3669], ["Ga", 0.5, 0.0, 0.3669], ["Ga", 0.6667, 0.3333, 0.3669], ["Ga", 0.8333, 0.6667, 0.3669], ["Ga", 0.8333, 0.1667, 0.3669], ["N", 0.1667, 0.6667, 0.3536], ["N", 0.3333, 1.0, 0.3536], ["N", 0.1667, 0.1667, 0.3536], ["N", 0.3333, 0.5, 0.3536], ["N", 0.5, 0.8333, 0.3536], ["N", 0.5, 0.3333, 0.3536], ["N", 0.6667, 0.6667, 0.3536], ["N", 0.8333, 1.0, 0.3536], ["N", 0.6667, 0.1667, 0.3536], ["N", 0.8333, 0.5, 0.3536], ["N", 0.0, 0.8333, 0.3536], ["N", 1.0, 0.3333, 0.3536], ["H", 0.3333, 1.0, 0.3325], ["H", 0.1667, 0.1667, 0.3325], ["H", 0.3333, 0.5, 0.3325], ["H", 0.5, 0.8333, 0.3325], ["H", 0.6667, 0.6667, 0.3325], ["H", 0.6667, 0.1667, 0.3325], ["H", 0.8333, 0.5, 0.3325], ["H", 0.0, 0.8333, 0.3325], ["H", 1.0, 0.3333, 0.3325], ["Ga", 0.9997, 0.4996, 0.9977], ["Ga", 0.1669, 0.8355, 0.0002], ["Ga", 0.0093, 0.0096, 0.999], ["Ga", 0.1707, 0.3367, 0.0024], ["Ga", 0.3358, 0.6702, 0.0003], ["Ga", 0.3395, 0.1669, 0.0015], ["Ga", 0.4996, 0.5027, 0.0052], ["Ga", 0.6654, 0.8381, 0.0024], ["Ga", 0.4976, 0.0012, 0.0022], ["Ga", 0.6726, 0.3352, 0.9965], ["Ga", 0.8338, 0.6688, 0.9959], ["Ga", 0.835, 0.1716, 0.0018], ["N", 0.1655, 0.6657, 0.012], ["N", 0.3332, 0.9982, 0.0157], ["N", 0.1732, 0.1685, 0.014], ["N", 0.3359, 0.5057, 0.0148], ["N", 0.4998, 0.8368, 0.0152], ["N", 0.5078, 0.339, 0.0123], ["N", 0.6674, 0.6708, 0.0127], ["N", 0.8393, 0.0042, 0.0127], ["N", 0.6658, 0.1677, 0.0133], ["N", 0.8348, 0.5038, 0.0118], ["N", 0.9989, 0.8372, 0.0117], ["N", 0.0028, 0.3358, 0.014], ["Ga", 0.1657, 0.6661, 0.0531], ["Ga", 0.3329, 0.9989, 0.055], ["Ga", 0.1671, 0.1659, 0.0542], ["Ga", 0.333, 0.5012, 0.055], ["Ga", 0.4993, 0.8338, 0.0548], ["Ga", 0.5019, 0.333, 0.0539], ["Ga", 0.6687, 0.6681, 0.054], ["Ga", 0.8352, 0.0011, 0.0539], ["Ga", 0.666, 0.1671, 0.0539], ["Ga", 0.8337, 0.5008, 0.0525], ["Ga", 0.9995, 0.8337, 0.0528], ["Ga", 0.0003, 0.3347, 0.0541], ["N", 0.0, 0.5, 0.0672], ["N", 0.1667, 0.8333, 0.0672], ["N", 0.0, 0.0, 0.0672], ["N", 0.1667, 0.3333, 0.0672], ["N", 0.3333, 0.6667, 0.0672], ["N", 0.3333, 0.1667, 0.0672], ["N", 0.5, 0.5, 0.0672], ["N", 0.6667, 0.8333, 0.0672], ["N", 0.5, 0.0, 0.0672], ["N", 0.6667, 0.3333, 0.0672], ["N", 0.8333, 0.6667, 0.0672], ["N", 0.8333, 0.1667, 0.0672], ["Ga", 0.0, 0.5, 0.1079], ["Ga", 0.1667, 0.8333, 0.1079], ["Ga", 0.0, 0.0, 0.1079], ["Ga", 0.1667, 0.3333, 0.1079], ["Ga", 0.3333, 0.6667, 0.1079], ["Ga", 0.3333, 0.1667, 0.1079], ["Ga", 0.5, 0.5, 0.1079], ["Ga", 0.6667, 0.8333, 0.1079], ["Ga", 0.5, 0.0, 0.1079], ["Ga", 0.6667, 0.3333, 0.1079], ["Ga", 0.8333, 0.6667, 0.1079], ["Ga", 0.8333, 0.1667, 0.1079], ["N", 0.1667, 0.6667, 0.1212], ["N", 0.3333, 1.0, 0.1212], ["N", 0.1667, 0.1667, 0.1212], ["N", 0.3333, 0.5, 0.1212], ["N", 0.5, 0.8333, 0.1212], ["N", 0.5, 0.3333, 0.1212], ["N", 0.6667, 0.6667, 0.1212], ["N", 0.8333, 1.0, 0.1212], ["N", 0.6667, 0.1667, 0.1212], ["N", 0.8333, 0.5, 0.1212], ["N", 0.0, 0.8333, 0.1212], ["N", 1.0, 0.3333, 0.1212], ["Ga", 0.1667, 0.6667, 0.1618], ["Ga", 0.3333, 1.0, 0.1618], ["Ga", 0.1667, 0.1667, 0.1618], ["Ga", 0.3333, 0.5, 0.1618], ["Ga", 0.5, 0.8333, 0.1618], ["Ga", 0.5, 0.3333, 0.1618], ["Ga", 0.6667, 0.6667, 0.1618], ["Ga", 0.8333, 1.0, 0.1618], ["Ga", 0.6667, 0.1667, 0.1618], ["Ga", 0.8333, 0.5, 0.1618], ["Ga", 0.0, 0.8333, 0.1618], ["Ga", 1.0, 0.3333, 0.1618], ["N", 0.0, 0.5, 0.1751], ["N", 0.1667, 0.8333, 0.1751], ["N", 0.0, 0.0, 0.1751], ["N", 0.1667, 0.3333, 0.1751], ["N", 0.3333, 0.6667, 0.1751], ["N", 0.3333, 0.1667, 0.1751], ["N", 0.5, 0.5, 0.1751], ["N", 0.6667, 0.8333, 0.1751], ["N", 0.5, 0.0, 0.1751], ["N", 0.6667, 0.3333, 0.1751], ["N", 0.8333, 0.6667, 0.1751], ["N", 0.8333, 0.1667, 0.1751], ["Ga", 0.0, 0.5, 0.2157], ["Ga", 0.1667, 0.8333, 0.2157], ["Ga", 0.0, 0.0, 0.2157], ["Ga", 0.1667, 0.3333, 0.2157], ["Ga", 0.3333, 0.6667, 0.2157], ["Ga", 0.3333, 0.1667, 0.2157], ["Ga", 0.5, 0.5, 0.2157], ["Ga", 0.6667, 0.8333, 0.2157], ["Ga", 0.5, 0.0, 0.2157], ["Ga", 0.6667, 0.3333, 0.2157], ["Ga", 0.8333, 0.6667, 0.2157], ["Ga", 0.8333, 0.1667, 0.2157], ["N", 0.1667, 0.6667, 0.229], ["N", 0.3333, 1.0, 0.229], ["N", 0.1667, 0.1667, 0.229], ["N", 0.3333, 0.5, 0.229], ["N", 0.5, 0.8333, 0.229], ["N", 0.5, 0.3333, 0.229], ["N", 0.6667, 0.6667, 0.229], ["N", 0.8333, 1.0, 0.229], ["N", 0.6667, 0.1667, 0.229], ["N", 0.8333, 0.5, 0.229], ["N", 0.0, 0.8333, 0.229], ["N", 1.0, 0.3333, 0.229], ["H", 0.3333, 1.0, 0.2502], ["H", 0.1667, 0.1667, 0.2502], ["H", 0.3333, 0.5, 0.2502], ["H", 0.5, 0.8333, 0.2502], ["H", 0.6667, 0.6667, 0.2502], ["H", 0.6667, 0.1667, 0.2502], ["H", 0.8333, 0.5, 0.2502], ["H", 0.0, 0.8333, 0.2502], ["H", 1.0, 0.3333, 0.2502], ["Si", 0.7933, 0.4337, 0.696], ["O", 0.1147, 0.6858, 0.6632], ["O", 0.3237, 0.6336, 0.7729], ["O", 0.3142, 0.0672, 0.766], ["Si", 0.1639, 0.8387, 0.6496], ["O", 0.044, 0.4096, 0.8716], ["O", 0.1301, 0.316, 0.7075], ["O", 0.6567, 0.8963, 0.966], ["O", 0.3842, 0.6936, 0.9638], ["O", 0.2017, 0.5922, 0.8309], ["O", 0.1728, 0.8327, 0.617], ["Ga", 0.467, 0.1647, 0.6965], ["O", 0.8898, 0.5675, 0.7149], ["O", 0.8224, 0.6875, 0.9597], ["Si", 0.4987, 0.8375, 0.9506], ["O", 0.7948, 0.7503, 0.7805], ["Ga", 0.6703, 0.833, 0.7893], ["O", 0.6265, 0.3799, 0.7041], ["Si", 0.495, 0.6604, 0.6305], ["O", 0.8381, 0.1539, 0.6193], ["O", 0.3504, 0.6535, 0.6211], ["O", 0.1884, 0.2121, 0.7519], ["O", 0.2485, 0.2067, 0.8026], ["Ga", 0.253, 0.2527, 0.7173], ["O", 0.8658, 0.5142, 0.7683], ["Ga", 0.5811, 0.3483, 0.889], ["O", 0.8467, 0.4709, 0.6646], ["O", 0.9547, 0.9901, 0.622], ["O", 0.6553, 0.8872, 0.7546], ["O", 0.323, 0.0143, 0.9184], ["Si", 0.5668, 0.4849, 0.7176], ["O", 0.6646, 0.63, 0.7022], ["Ga", 0.7273, 0.5479, 0.7758], ["O", 0.8349, 0.7259, 0.8951], ["Si", 0.4156, 0.0086, 0.7569], ["Si", 0.7414, 0.3715, 0.8293], ["O", 0.8291, 0.1007, 0.7218], ["O", 0.0478, 0.9794, 0.7804], ["O", 0.5071, 0.6665, 0.6646], ["Si", 0.0269, 0.0665, 0.8695], ["O", 0.4017, 0.2192, 0.8829], ["O", 0.8596, 0.713, 0.6198], ["O", 0.5085, 0.0125, 0.6202], ["Si", 0.9074, 0.8413, 0.6406], ["O", 0.5093, 0.0203, 0.7834], ["O", 0.1155, 0.2668, 0.6209], ["Si", 0.6378, 0.8162, 0.9075], ["O", 0.8419, 0.1825, 0.9624], ["O", 0.642, 0.4426, 0.9194], ["O", 0.5182, 0.8562, 0.9176], ["Si", 0.9715, 0.6102, 0.7444], ["O", 0.9841, 0.4603, 0.9606], ["Ga", 0.3377, 0.5982, 0.8086], ["O", 0.6738, 0.2112, 0.8196], ["O", 0.8153, 0.303, 0.7064], ["Si", 0.0597, 0.4459, 0.8378], ["O", 0.1183, 0.0334, 0.8918], ["Si", 0.333, 0.9987, 0.9513], ["Si", 0.9373, 0.8534, 0.7613], ["Ga", 0.8339, 0.0235, 0.9477], ["O", 0.535, 0.6735, 0.8074], ["O", 0.262, 0.2109, 0.9284], ["O", 0.7081, 0.3159, 0.9602], ["O", 0.2216, 0.3486, 0.9668], ["Si", 0.2018, 0.1154, 0.7743], ["O", 0.1912, 0.8708, 0.9633], ["Si", 0.2773, 0.1196, 0.9036], ["O", 0.6493, 0.7944, 0.8749], ["O", 0.0191, 0.0811, 0.9597], ["O", 0.6307, 0.8005, 0.6188], ["O", 0.0023, 0.493, 0.6216], ["Si", 0.8483, 0.3266, 0.9476], ["O", 0.5896, 0.4907, 0.7507], ["Si", 0.2784, 0.6838, 0.7456], ["O", 0.3632, 0.4421, 0.8285], ["Si", 0.1471, 0.2345, 0.9432], ["O", 0.2985, 0.1282, 0.7051], ["O", 0.0776, 0.2897, 0.9209], ["O", 0.3295, 0.8496, 0.7464], ["O", 0.1079, 0.5953, 0.743], ["O", 0.0627, 0.4412, 0.6741], ["Ga", 0.9489, 0.2403, 0.6931], ["O", 0.4068, 0.4245, 0.7094], ["Ga", 0.7236, 0.177, 0.7356], ["O", 0.9478, 0.1315, 0.6659], ["O", 0.3765, 0.1578, 0.6219], ["Ga", 0.736, 0.6291, 0.926], ["O", 0.5488, 0.1751, 0.6643], ["O", 0.7685, 0.2041, 0.7711], ["O", 0.156, 0.1833, 0.8512], ["Si", 0.6691, 0.1041, 0.7957], ["O", 0.6615, 0.8609, 0.7016], ["Si", 0.9795, 0.2893, 0.8954], ["O", 0.6016, 0.684, 0.9267], ["O", 0.9421, 0.1457, 0.8794], ["Ga", 0.2183, 0.4985, 0.6969], ["Si", 0.438, 0.076, 0.6401], ["O", 0.0122, 0.7699, 0.7506], ["O", 0.6639, 0.4499, 0.8098], ["Si", 0.6526, 0.7403, 0.6816], ["Si", 0.967, 0.1474, 0.6329], ["O", 0.7898, 0.953, 0.9148], ["O", 0.7901, 0.8122, 0.6631], ["O", 0.7069, 0.9906, 0.8082], ["O", 0.9139, 0.9197, 0.8556], ["O", 0.7226, 0.6514, 0.8446], ["Si", 0.2124, 0.2883, 0.8255], ["O", 0.0458, 0.8781, 0.6583], ["O", 0.5277, 0.1056, 0.7308], ["O", 0.8585, 0.3007, 0.9141], ["O", 0.8853, 0.9032, 0.7345], ["O", 0.3876, 0.1455, 0.9669], ["Si", 0.7849, 0.772, 0.8679], ["Si", 0.0086, 0.527, 0.6535], ["O", 0.3295, 0.6467, 0.7167], ["O", 0.3164, 0.9555, 0.6608], ["O", 0.0935, 0.3343, 0.8207], ["O", 0.498, 0.5213, 0.6203], ["Si", 0.7579, 0.9324, 0.7282], ["Ga", 0.5657, 0.5416, 0.8262], ["O", 0.9132, 0.4399, 0.8285], ["O", 0.6886, 0.3769, 0.8598], ["O", 0.4626, 0.9627, 0.9613]]}, "definitions": "The barrier for holes is the channel's valence edge less the insulator's, and that for electrons is the insulator's conduction edge less the channel's. By our own rule, the glass's valence edge passes over one filled level for every 20 anions, which in oxides usually puts it 0.2 to 0.7 eV under the highest, and with nitrogen can put it further. Its conduction edge passes over up to as many empty levels that are spread over fewer than ten atoms.", "run_times": ["r²SCAN and HSE06 on the channel's crystal (4 atoms): 11 s on 16 vCPUs (Intel Xeon).", "melt, quench and vibrations of the glass with PET-MAD, 6 runs (114 atoms): 1,283 to 2,801 s each on 4 vCPUs (AMD EPYC, Intel Xeon).", "r²SCAN relaxation of the glass in the DFT code, 6 runs (114 atoms): 145 to 784 s each on 16 vCPUs (AMD EPYC, Intel Xeon).", "levels of the glass in the DFT code, once with HSE06 and twice with dielectric-dependent PBE0, 6 runs (114 atoms): 273 to 791 s each on 16 vCPUs (AMD EPYC, Intel Xeon).", "melt and quench of the insulator on the channel with PET-MAD, 10 runs (291 atoms): 973 to 1,853 s each on 16 vCPUs (AMD EPYC, Intel Xeon).", "r²SCAN relaxation of the stack in the DFT code, 10 runs (381 atoms): 405 to 937 s each on 16 vCPUs (AMD EPYC, Intel Xeon)."]}